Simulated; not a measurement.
{"series": "insertion in a surface bond, as the face changes (reaction: GaCl(g) + H* → GaHCl*; crystal: InN; cover of the other sites: H)", "what_changes": "the face", "about": "These values are gathered from the members' own records, and the series may have further members that aren't given here. A pair of members is compared in the methods that have both. The methods disagree on it if two put it in opposite orders, each by more than any stated margin, and it's otherwise too close to tell if one is within that margin. Signs are counted likewise. A percentage is null where the mean size is within the margin. Agreement between methods doesn't show that they're right.", "quantities": [{"quantity": "the barrier from the lowest earlier minimum on the surface to the saddle, in eV", "methods_and_checks": ["Plane-wave PAW DFT on slabs in the DFT code, with no zero-point terms. A learned potential proposed the structures, r²SCAN+rVV10 converged them, and any other method is a single point on those. This sort of step hasn't been checked against measurements. Where 17 of our saddles' energies from the gas were set against experiments, mostly for small molecules on silicon and metals, r²SCAN+rVV10 was off by 0.38 eV on average (70% of their mean size), and too low in 16. On the same structures the error was 0.30 eV (55%) in rev-vdW-DF2, 0.28 eV (51%) in RPBE. RPBE has no dispersion term, so can put a state that dispersion binds, as it does a large adsorbed molecule, far too high. The methods' agreement is therefore also counted without it."], "members": [{"member": "(000-1), at a surface N atom, with one top atom in four uncovered", "r²SCAN+rVV10": 1.88, "HSE06-D3(BJ)": 2.05, "rev-vdW-DF2": 1.87, "RPBE": 1.81}, {"member": "(0001), at a surface In atom, with one top atom in four uncovered", "r²SCAN+rVV10": 1.2, "HSE06-D3(BJ)": 1.33, "rev-vdW-DF2": 1.32, "RPBE": 1.15}], "agreement": {"margin": 0.03, "all methods but RPBE": {"on_each_member's_sign": {"agree": 2, "disagree": 0}, "on_each_pair's_order": {"agree": 1, "disagree": 0}}, "all methods": {"on_each_member's_sign": {"agree": 2, "disagree": 0}, "on_each_pair's_order": {"agree": 1, "disagree": 0}}, "HSE06-D3(BJ) against r²SCAN+rVV10": {"on_each_member's_sign": {"agree": 2, "disagree": 0}, "on_each_pair's_order": {"agree": 1, "disagree": 0}, "mean_difference": 0.15, "mean_absolute_difference_as_percent_of_the_mean_size": 9.7, "mean_absolute_difference_in_changes_between_members_as_percent_of_their_mean_size": 5.9}, "rev-vdW-DF2 against r²SCAN+rVV10": {"on_each_member's_sign": {"agree": 2, "disagree": 0}, "on_each_pair's_order": {"agree": 1, "disagree": 0}, "mean_difference": 0.055, "mean_absolute_difference_as_percent_of_the_mean_size": 4.2, "mean_absolute_difference_in_changes_between_members_as_percent_of_their_mean_size": 19.1}, "RPBE against r²SCAN+rVV10": {"on_each_member's_sign": {"agree": 2, "disagree": 0}, "on_each_pair's_order": {"agree": 1, "disagree": 0}, "mean_difference": -0.06, "mean_absolute_difference_as_percent_of_the_mean_size": 3.9, "mean_absolute_difference_in_changes_between_members_as_percent_of_their_mean_size": 2.9}}}, {"quantity": "the largest rise on the whole way from the reactants to the products, any desorption included, in eV", "methods_and_checks": ["Plane-wave PAW DFT on slabs in the DFT code, with no zero-point terms. A learned potential proposed the structures, r²SCAN+rVV10 converged them, and any other method is a single point on those. This sort of step hasn't been checked against measurements. Where 17 of our saddles' energies from the gas were set against experiments, mostly for small molecules on silicon and metals, r²SCAN+rVV10 was off by 0.38 eV on average (70% of their mean size), and too low in 16. On the same structures the error was 0.30 eV (55%) in rev-vdW-DF2, 0.28 eV (51%) in RPBE. RPBE has no dispersion term, so can put a state that dispersion binds, as it does a large adsorbed molecule, far too high. The methods' agreement is therefore also counted without it."], "members": [{"member": "(000-1), at a surface N atom, with one top atom in four uncovered", "r²SCAN+rVV10": 1.88, "HSE06-D3(BJ)": 2.05, "rev-vdW-DF2": 1.87, "RPBE": 1.81}, {"member": "(0001), at a surface In atom, with one top atom in four uncovered", "r²SCAN+rVV10": 1.2, "HSE06-D3(BJ)": 1.33, "rev-vdW-DF2": 1.32, "RPBE": 1.15}], "agreement": {"margin": 0.03, "all methods but RPBE": {"on_each_member's_sign": {"agree": 2, "disagree": 0}, "on_each_pair's_order": {"agree": 1, "disagree": 0}}, "all methods": {"on_each_member's_sign": {"agree": 2, "disagree": 0}, "on_each_pair's_order": {"agree": 1, "disagree": 0}}, "HSE06-D3(BJ) against r²SCAN+rVV10": {"on_each_member's_sign": {"agree": 2, "disagree": 0}, "on_each_pair's_order": {"agree": 1, "disagree": 0}, "mean_difference": 0.15, "mean_absolute_difference_as_percent_of_the_mean_size": 9.7, "mean_absolute_difference_in_changes_between_members_as_percent_of_their_mean_size": 5.9}, "rev-vdW-DF2 against r²SCAN+rVV10": {"on_each_member's_sign": {"agree": 2, "disagree": 0}, "on_each_pair's_order": {"agree": 1, "disagree": 0}, "mean_difference": 0.055, "mean_absolute_difference_as_percent_of_the_mean_size": 4.2, "mean_absolute_difference_in_changes_between_members_as_percent_of_their_mean_size": 19.1}, "RPBE against r²SCAN+rVV10": {"on_each_member's_sign": {"agree": 2, "disagree": 0}, "on_each_pair's_order": {"agree": 1, "disagree": 0}, "mean_difference": -0.06, "mean_absolute_difference_as_percent_of_the_mean_size": 3.9, "mean_absolute_difference_in_changes_between_members_as_percent_of_their_mean_size": 2.9}}}, {"quantity": "the saddle's energy from the gas, in eV", "methods_and_checks": ["Plane-wave PAW DFT on slabs in the DFT code, with no zero-point terms. A learned potential proposed the structures, r²SCAN+rVV10 converged them, and any other method is a single point on those. This sort of step hasn't been checked against measurements. Where 17 of our saddles' energies from the gas were set against experiments, mostly for small molecules on silicon and metals, r²SCAN+rVV10 was off by 0.38 eV on average (70% of their mean size), and too low in 16. On the same structures the error was 0.30 eV (55%) in rev-vdW-DF2, 0.28 eV (51%) in RPBE. RPBE has no dispersion term, so can put a state that dispersion binds, as it does a large adsorbed molecule, far too high. The methods' agreement is therefore also counted without it."], "members": [{"member": "(000-1), at a surface N atom, with one top atom in four uncovered", "r²SCAN+rVV10": 0.07, "HSE06-D3(BJ)": 0.17, "rev-vdW-DF2": 0.4, "RPBE": 0.98}, {"member": "(0001), at a surface In atom, with one top atom in four uncovered", "r²SCAN+rVV10": -0.63, "HSE06-D3(BJ)": -0.6, "rev-vdW-DF2": -0.25, "RPBE": 0.2}], "agreement": {"margin": 0.03, "all methods but RPBE": {"on_each_member's_sign": {"agree": 2, "disagree": 0}, "on_each_pair's_order": {"agree": 1, "disagree": 0}}, "all methods": {"on_each_member's_sign": {"agree": 1, "disagree": 1}, "on_each_pair's_order": {"agree": 1, "disagree": 0}}, "HSE06-D3(BJ) against r²SCAN+rVV10": {"on_each_member's_sign": {"agree": 2, "disagree": 0}, "on_each_pair's_order": {"agree": 1, "disagree": 0}, "mean_difference": 0.065, "mean_absolute_difference_as_percent_of_the_mean_size": 18.6, "mean_absolute_difference_in_changes_between_members_as_percent_of_their_mean_size": 10.0}, "rev-vdW-DF2 against r²SCAN+rVV10": {"on_each_member's_sign": {"agree": 2, "disagree": 0}, "on_each_pair's_order": {"agree": 1, "disagree": 0}, "mean_difference": 0.355, "mean_absolute_difference_as_percent_of_the_mean_size": 101.4, "mean_absolute_difference_in_changes_between_members_as_percent_of_their_mean_size": 7.1}, "RPBE against r²SCAN+rVV10": {"on_each_member's_sign": {"agree": 1, "disagree": 1}, "on_each_pair's_order": {"agree": 1, "disagree": 0}, "mean_difference": 0.87, "mean_absolute_difference_as_percent_of_the_mean_size": 248.6, "mean_absolute_difference_in_changes_between_members_as_percent_of_their_mean_size": 11.4}}}, {"quantity": "the adsorption energy, in eV", "methods_and_checks": ["Plane-wave PAW DFT on slabs in the DFT code, with no zero-point terms. A learned potential proposed the structures, r²SCAN+rVV10 converged them, and any other method is a single point on those. This sort of step hasn't been checked against measurements. Where 17 of our saddles' energies from the gas were set against experiments, mostly for small molecules on silicon and metals, r²SCAN+rVV10 was off by 0.38 eV on average (70% of their mean size), and too low in 16. On the same structures the error was 0.30 eV (55%) in rev-vdW-DF2, 0.28 eV (51%) in RPBE. RPBE has no dispersion term, so can put a state that dispersion binds, as it does a large adsorbed molecule, far too high. The methods' agreement is therefore also counted without it."], "members": [{"member": "(000-1), at a surface N atom, with one top atom in four uncovered", "r²SCAN+rVV10": -1.81, "HSE06-D3(BJ)": -1.88, "rev-vdW-DF2": -1.48, "RPBE": -0.83}, {"member": "(0001), at a surface In atom, with one top atom in four uncovered", "r²SCAN+rVV10": -1.84, "HSE06-D3(BJ)": -1.93, "rev-vdW-DF2": -1.57, "RPBE": -0.95}], "agreement": {"margin": 0.03, "all methods but RPBE": {"on_each_member's_sign": {"agree": 2, "disagree": 0}, "on_each_pair's_order": {"agree": 0, "disagree": 0, "too_close_to_tell": 1}}, "all methods": {"on_each_member's_sign": {"agree": 2, "disagree": 0}, "on_each_pair's_order": {"agree": 0, "disagree": 0, "too_close_to_tell": 1}}, "HSE06-D3(BJ) against r²SCAN+rVV10": {"on_each_member's_sign": {"agree": 2, "disagree": 0}, "on_each_pair's_order": {"agree": 0, "disagree": 0, "too_close_to_tell": 1}, "mean_difference": -0.08, "mean_absolute_difference_as_percent_of_the_mean_size": 4.4, "mean_absolute_difference_in_changes_between_members_as_percent_of_their_mean_size": 66.7}, "rev-vdW-DF2 against r²SCAN+rVV10": {"on_each_member's_sign": {"agree": 2, "disagree": 0}, "on_each_pair's_order": {"agree": 0, "disagree": 0, "too_close_to_tell": 1}, "mean_difference": 0.3, "mean_absolute_difference_as_percent_of_the_mean_size": 16.4, "mean_absolute_difference_in_changes_between_members_as_percent_of_their_mean_size": 200.0}, "RPBE against r²SCAN+rVV10": {"on_each_member's_sign": {"agree": 2, "disagree": 0}, "on_each_pair's_order": {"agree": 0, "disagree": 0, "too_close_to_tell": 1}, "mean_difference": 0.935, "mean_absolute_difference_as_percent_of_the_mean_size": 51.2, "mean_absolute_difference_in_changes_between_members_as_percent_of_their_mean_size": 300.0}}}, {"quantity": "the reaction energy, in eV", "methods_and_checks": ["Plane-wave PAW DFT on slabs in the DFT code, with no zero-point terms. A learned potential proposed the structures, r²SCAN+rVV10 converged them, and any other method is a single point on those. This sort of step hasn't been checked against measurements. Where 17 of our saddles' energies from the gas were set against experiments, mostly for small molecules on silicon and metals, r²SCAN+rVV10 was off by 0.38 eV on average (70% of their mean size), and too low in 16. On the same structures the error was 0.30 eV (55%) in rev-vdW-DF2, 0.28 eV (51%) in RPBE. RPBE has no dispersion term, so can put a state that dispersion binds, as it does a large adsorbed molecule, far too high. The methods' agreement is therefore also counted without it."], "members": [{"member": "(000-1), at a surface N atom, with one top atom in four uncovered", "r²SCAN+rVV10": -0.95, "HSE06-D3(BJ)": -0.87, "rev-vdW-DF2": -0.47, "RPBE": 0.11}, {"member": "(0001), at a surface In atom, with one top atom in four uncovered", "r²SCAN+rVV10": -2.05, "HSE06-D3(BJ)": -2.06, "rev-vdW-DF2": -1.54, "RPBE": -0.93}], "agreement": {"margin": 0.03, "all methods but RPBE": {"on_each_member's_sign": {"agree": 2, "disagree": 0}, "on_each_pair's_order": {"agree": 1, "disagree": 0}}, "all methods": {"on_each_member's_sign": {"agree": 1, "disagree": 1}, "on_each_pair's_order": {"agree": 1, "disagree": 0}}, "HSE06-D3(BJ) against r²SCAN+rVV10": {"on_each_member's_sign": {"agree": 2, "disagree": 0}, "on_each_pair's_order": {"agree": 1, "disagree": 0}, "mean_difference": 0.035, "mean_absolute_difference_as_percent_of_the_mean_size": 3.0, "mean_absolute_difference_in_changes_between_members_as_percent_of_their_mean_size": 8.2}, "rev-vdW-DF2 against r²SCAN+rVV10": {"on_each_member's_sign": {"agree": 2, "disagree": 0}, "on_each_pair's_order": {"agree": 1, "disagree": 0}, "mean_difference": 0.495, "mean_absolute_difference_as_percent_of_the_mean_size": 33.0, "mean_absolute_difference_in_changes_between_members_as_percent_of_their_mean_size": 2.7}, "RPBE against r²SCAN+rVV10": {"on_each_member's_sign": {"agree": 1, "disagree": 1}, "on_each_pair's_order": {"agree": 1, "disagree": 0}, "mean_difference": 1.09, "mean_absolute_difference_as_percent_of_the_mean_size": 72.7, "mean_absolute_difference_in_changes_between_members_as_percent_of_their_mean_size": 5.5}}}]}